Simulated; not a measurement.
{"formula": "HoCu4Ag", "space_group": "F-43m", "property": "electron–phonon coupling and superconductivity", "method": {"name": "Harmonic phonons and their coupling to the electrons by linear response in r²SCAN, without spin–orbit coupling, and then the isotropic Eliashberg equations, with an assumed μ* of 0.13, the conventional value (arXiv:cond-mat/9604124), which we take at the phonons' root mean square energy", "program": "our DFT code", "known_error": "In our tests on 39 superconductors it gave 0.3 to 5.5 times the measured transition temperature, and typically 1.3 times, on 20 its λ was typically 1.5 times the value inferred from experiment, and a few metals that hardly superconduct, or don't, got transitions of up to 12 K, but no crystal in those tests has 4f moments."}, "notes": ["The mesh of phonons stands for a supercell 12 Å wide. The electrons' smearing of 0.4 eV, with which the phonons were calculated, can hide a weak charge-density wave. For the sums over the Fermi surface, the phonons and their coupling were interpolated onto a much denser mesh.", "The 4f moments of Ho, which would break the pairs and could remove any transition, are left out.", "A transition temperature of zero means that none was found down to 0.1 K.", "The remaining notes are on the crystal's structure and ground state.", "Ho is calculated as trivalent, with its 4f electrons held in the core, so their moment and levels are left out. Its PAW file is pslibrary's, regenerated with an added f projector that was set by agreement with VASP."], "structure": {"cell": {"a": 7.054}, "sites": [["Ho", "4a", 0, 0, 0], ["Cu", "16e", 0.624, 0.624, 0.624], ["Ag", "4c", 0.25, 0.25, 0.25]], "relaxed_in": "r²SCAN", "starting_structure": "a calculated one from the Materials Project"}, "values": {"electron_phonon_coupling_lambda": 0.32, "lambda_by_the_element_that_moves": {"Ho": 0.06, "Cu": 0.2, "Ag": 0.05}, "three_lowest_branches_share_of_lambda_percent": 22, "most_strongly_coupled_share_of_the_zone_that_gives_half_of_lambda_percent": 39, "superconducting_temperature_without_4f_moments_K": 0.0, "superconducting_temperature_at_other_mu_star_without_4f_moments_K": {"0.10": 0.14, "0.16": 0}, "superconducting_temperature_anisotropic_without_4f_moments_K": 0.0, "sommerfeld_coefficient_with_phonon_enhancement_mJ_per_K2_per_mol_of_formula_units": 11, "states_of_both_spins_at_fermi_level_per_eV_per_atom": 0.59, "plasma_energy_eV": 3.5, "root_mean_square_fermi_speed_1e6_m_per_s": 0.34, "coupling_weighted_logarithmic_mean_phonon_energy_meV": 15, "coupling_weighted_root_mean_square_phonon_energy_meV": 17, "lambda_times_mean_square_phonon_energy_meV2": 92, "phonon_energy_below_which_half_of_lambda_lies_meV": 15, "highest_phonon_energy_meV": 35}, "ground_state": {"method": "r²SCAN", "program": "our DFT code", "energy_above_hull_meV_per_atom": 0, "magnetic_order_without_4f_moments": "none"}, "notes_on_the_results": {"notes": ["With an eighth of the points on the mesh for the Fermi surface, λ comes out within 1%. The full mesh's density of states is within 3% of the converged one. The phonons' own mesh wasn't refined. At q = (0.5, 0.5, 0.5) in the reciprocal axes of the cell that is given, where a distortion would double the primitive cell, the phonons are merely interpolated, so an instability there could be missed."]}, "run_times": {"this_property": ["Our DFT code, r²SCAN single point, 2 runs (6 atoms): 9 s (5×5×5 k-mesh) and 17 s (1,024 k-points) on 4 vCPUs (Intel Xeon).", "Our DFT code, r²SCAN relaxation (6 atoms, 432 k-points, 2 steps): 13 s on 4 vCPUs (Intel Xeon).", "Our DFT code, r²SCAN DFPT electron–phonon coupling with its ground state, Boltzmann resistivity and Eliashberg equations (6 atoms, 432 k-points, 16-point q-mesh, 8,192-point fine k- and q-mesh): 25 min on 16 vCPUs (Intel Xeon).", "Together these used 6.8 vCPU-hours."]}}